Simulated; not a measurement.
{"formula": "Ag2MgSiSe3S", "space_group": "Cm", "property": "point defect", "of": {"defect": "F on S's site"}, "method": {"name": "HSE06 supercell at one k-point, with the atoms held where r²SCAN left them after a search in PBEsol, and corrected for its size", "program": "VASP 6.6.1, with our DFT code for the band gap and the permittivities, and pydefect 0.10.1 for the correction", "known_error": "Twenty donors' levels were 0.13 eV from measured ones on average, but the eight deeper than 0.1 eV were 0.3 off and the worst 1.2."}, "notes": ["Charges from +1 to −1 were calculated, in a supercell of 48 atoms whose images lie 10.8 Å apart. There, at one mean-value k-point, away from Γ, VASP relaxed eleven defect structures with PBEsol, and then, with r²SCAN, the best at each charge that the defect held. A relaxation stops, often at its first step in the second functional, once it is predicted to gain under 4 meV more in the first or 8 meV in the second, and that gain is counted. One that runs out of steps may have up to 50 meV left. The size correction (after Kumagai and Oba) uses a static permittivity of 8.3 to 8.6 by axis.", "Only the nearest neighbours are listed, so longer bonds may be left out.", "The remaining notes are on the crystal's structure and ground state.", "r²SCAN puts Cu's and Ag's filled d levels too high, so such a compound's gap is typically 0.6 to 1.1 eV too narrow, and can close."], "structure": {"cell": {"a": 7.998, "b": 8.095, "c": 7.183, "beta": 123.52}, "sites": [["Ag", "4b", 0, 0.2327, 0], ["Mg", "2a", 0.4898, 0, 0.482], ["Si", "2a", 1.0006, 0, 0.4858], ["Se", "2a", 0.6573, 0, 0.2548], ["Se", "4b", 0.1082, 0.2273, 0.7121], ["S", "2a", 0.1167, 0, 0.2787]], "relaxed_in": "r²SCAN", "starting_structure": "a calculated one from the Open Quantum Materials Database"}, "values": {"host_band_gap_eV": 1.9, "stable_charges": [1, -1], "transition_levels": [{"charges": "+1/-1", "above_valence_band_eV": 1.32, "below_conduction_band_eV": 0.58}]}, "ground_state": {"method": "r²SCAN", "program": "our DFT code", "energy_above_hull_meV_per_atom": 54, "magnetic_order": "none"}, "notes_on_the_results": {"notes": ["VASP then ran HSE06 on four of the defect's structures and on the perfect cell, with the atoms held. Those are the states that were stable in r²SCAN or might become so, and the hybrid hasn't tested any other charge. The valence-band top is the perfect cell's highest level, moved by r²SCAN's step from its k-point to the true top, and the gap of 1.9 eV is HSE06's by our DFT code.", "As the Fermi level rises through the gap, the defect's charge goes from +1 to −1. (+1/−1) lies 1.32 eV above the valence-band top and 0.58 eV below the conduction-band bottom. It takes more than one electron at once (negative U), and there the charge 0 lies 0.55 eV higher by a hydrogen-like estimate.", "Counting from the valence-band top, the study from r²SCAN's energies, in the same gap, has (+1/−1) at 1.19 eV.", "At a charge of +1, it has 1 Si at 1.71 Å and 1 Mg at 2.13 Å, where S had 1 Si at 2.15 Å, 1 Mg at 2.49 Å and 2 Ag at 2.52 Å (of which 2 Ag are now 4.03 Å away), and lies 0.9 Å off the site, and 2 Ag atoms have moved 0.9 Å away from the defect's site. At a charge of −1, it has 1 Mg at 1.82 Å and 2 Ag at 2.46 to 2.51 Å, where S had 1 Si at 2.15 Å, 1 Mg at 2.49 Å and 2 Ag at 2.52 Å (of which 1 Si is now 3.55 Å away), and lies 1.4 Å off the site, and one Ag atom has moved 1.3 Å towards the defect's site."]}, "run_times": {"this_property": ["Our DFT code, r²SCAN single point (8 atoms, 60 k-points): 12 s on 4 vCPUs (AMD EPYC).", "Our DFT code, HSE06 single point with band energies (8 atoms, 75 k-points, bands at 1 k-point): 1.7 min on 16 vCPUs (AMD EPYC).", "Our DFT code, r²SCAN single point with band energies (8 atoms, 100 k-points, bands at 4 k-points): 18 s on 4 vCPUs (AMD EPYC).", "Our DFT code, r²SCAN DFPT Γ-point phonons, permittivity and Born charges with their ground state (8 atoms, 128 k-points, further k-points of its own for the field's response): 88 s on 16 vCPUs (AMD EPYC).", "pydefect, finite-size charge corrections, 15 runs: 2 to 4 s each on 4 vCPUs (AMD EPYC), summing to 46 s.", "Its runs, timed or not, include those on the perfect crystal, and the semilocal search for the defect's structures."]}}